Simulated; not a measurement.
{"formula": "CaLa2Al", "space_group": "P4/mmm", "property": "optical response and colour of a metal", "method": {"name": "r²SCAN", "program": "dft", "known_error": "In our tests on 21 metals, its reflectance near 633 nm missed the measured one by 4 percentage points in the median, but by 19 to 28 in copper, TiN and AuAl₂, and in an earlier test by 38 in VN."}, "notes": ["The spectrum is that of independent particles, without local fields or spin–orbit coupling. The free electrons' damping isn't calculated, but taken as 0.1 eV. The transitions between bands are smeared by 0.1 eV, and their lifetimes, which would smooth peaks and dips, are left out.", "A reflectance is a flat surface's at normal incidence, and the colour is that of its mirror reflection in daylight. They and ε are means over polarisations. The film is free-standing and has that mean ε, and the sunlight is AM1.5G. The sphere is far smaller than the wavelength, and a value for a range is a mean over photon energy. The dip is the lowest clear local minimum from 390 to 750 nm, and its place is only rough.", "The lowest plasmon is taken as the first energy at which ε₁ rises through zero with an ε₂ under 2, or under 5 if that zero is sharp. The strongest peak of energy loss can lie far higher. Over 8 eV ε₁ often grazes zero, so the plasmon can be many eV wide, and another zero could have counted. Its energy hasn't been tested against measurement."], "caution": "Some of these results are doubtful; see the notes after them.", "values": {"unscreened_plasma_energy_of_free_electrons_eV": 2.09, "least_unscreened_plasma_energy_over_polarisations_eV": 1.78, "polarisation_of_plasmon_and_onset": "across c", "lowest_plasmon_eV": 10.49, "interband_onset_eV": null, "reflectance_percent": {"450 nm": 52, "550 nm": 56, "633 nm": 61, "650 nm": 61}, "permittivity_at_633_nm": {"ε1": -7.9, "ε2": 16}, "dip_in_reflectance": {"wavelength_nm": 470, "reflectance_percent": 49}, "interband_ε2": {"0.5 eV": 36, "0.75 eV": 45, "1 eV": 41, "1.25 eV": 33, "1.5 eV": 29, "2 eV": 15, "3 eV": 8.9, "5 eV": 3.5}, "plasmonic_quality_−ε1/ε2_at_633_nm": 0.5, "colour_CIELAB": {"L*": 80, "a*": 2, "b*": 5, "C*": 6}, "sunlight_absorbed_by_an_opaque_piece_percent": 41, "daylight_through_a_10_nm_film_percent": 33, "width_of_hyperbolic_range_eV": 0.0, "absorption_of_a_small_sphere_in_water_um2_per_um3": {"400 to 700 nm": 23, "700 to 1350 nm": 4.9}, "mean_interband_ε2_from_800_to_2500_nm": 38}, "structure": {"cell": {"a": 3.707, "c": 10.219}, "sites": [["Ca", "1a", 0, 0, 0], ["La", "2h", 0.5, 0.5, 0.3112], ["Al", "1b", 0, 0, 0.5]], "relaxed_in": "r²SCAN", "starting_structure": "a calculated one from the Alexandria database"}, "ground_state": {"method": "r²SCAN", "program": "dft", "energy_above_hull_meV_per_atom": 93, "magnetic_order": "antiferromagnetic", "kind_of_order_is_decided_in_this_method": false}, "notes_on_the_results": {"notes": ["The free electrons' plasma energy is 2.09 eV (2.2 across c and 1.8 along c). The plasmon is given for light polarised across c, where the crystal conducts best. That polarisation's ε₁ first rises through zero at 0.38 eV, but with an ε₂ of 50 that is too damped to count as a plasmon. The lowest zero that is sharp, or has little loss, is the plasmon at 10.49 eV.", "Up to 8 eV, the mean ε₂ of the transitions between bands has local peaks of 46 at 0.8 eV and 4.5 at 6.2 eV. For light polarised across c, the ε₂ of the transitions between bands is already over 1 at 0.3 eV, the lowest energy that is looked at, so no onset is given. A clear window, in which it stays under 1 just above the plasmon, is looked for only where the plasmon lies under 5 eV.", "At 633 nm, depending on the polarisation, the reflectance runs from 57 to 66%, a contrast of 10 points by the unrounded values.", "The absorption of a small sphere of it in water has no strong, clear peak between 0.5 and 5 eV, but rises to 112 μm² per μm³ by 5 eV. The sphere's plasmon needs ε₁ near −3.5 and a small ε₂.", "From 4.59 eV to 6.04 eV, ε₁ is negative for one polarisation and positive for another, and that is the widest of several such stretches. But to count as hyperbolic it has to be larger in size than ε₂ in both, and no such range is 0.05 eV wide. Within that stretch it comes nearest at 5.72 eV, where ε is −1.0 + 2.8i across c and 1.0 + 4.3i along c.", "These are the figures of the magnetic order that is given, and can change much with that order. The plasma energy and colour can be far off if the moments are false. Its magnetic order, with its orbitals, has less symmetry than the structure, and so adds to any difference between polarisations. Domains, or warmth, would average that part out. r²SCAN misplaces the f levels of La, so the transitions from or to them are unreliable.", "The remaining notes are on the crystal's structure and ground state.", "The magnetic order is undecided, since the lowest states are too close to rank with confidence. DFT often gives a metal weak moments that the real one lacks, so this one's may not be real.", "In its magnetic order, a distortion strains the crystal by up to 0.3%, which is averaged out in the structure that is given."]}, "run_times": {"this_property": ["r²SCAN single point with independent-particle optics (8 atoms, 784 k-points, 392-point k-mesh for the optics, 169 bands, k·p interpolation between the k-points, spin-polarised): 92 s on 16 vCPUs (AMD EPYC)."]}}